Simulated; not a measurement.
{"formula": "BaInAlF6", "space_group": "P3m1", "property": "band gap under pressure", "method": {"name": "r²SCAN, from cells of slightly less and more volume with the shape and atoms relaxed, at 0 K", "program": "dft", "known_error": "In our tests of r²SCAN on nine mostly stiff crystals without moments, the gap's dE/d ln V was on average 1.0 eV from the measured one and its dE/dP 7 meV per GPa, though a soft crystal's error per GPa can be many times that."}, "notes": ["The remaining notes are on the crystal's structure and ground state.", "The gap of a halide in r²SCAN is typically 25 to 35% too narrow, by our tests."], "caution": "Some of these results are doubtful; see the notes after them.", "structure": {"cell": {"a": 5.639, "c": 4.739}, "sites": [["Ba", "1a", 0, 0, 0], ["In", "1b", "1/3", "2/3", 0.4555], ["Al", "1c", "2/3", "1/3", 0.6624], ["F", "3d", 0.514, 0.486, 0.8815], ["F", "3d", 0.8236, 0.1764, 0.4579]], "relaxed_in": "r²SCAN", "starting_structure": "a calculated one from the Alexandria database"}, "values": {"gap_slope_with_pressure_meV_per_GPa": 46.9, "gap_slope_with_log_volume_eV": -2.15, "least_direct_gap_slope_with_log_volume_eV": -0.48, "hydrostatic_bulk_modulus_GPa": 45.7}, "ground_state": {"method": "r²SCAN", "program": "dft", "energy_above_hull_meV_per_atom": 50, "band_gap_eV": 4.47, "magnetic_order": "none"}, "notes_on_the_results": {"notes": ["With 2% less and more volume (steps of 0.02 in ln V), and the shape and atoms relaxed, the pressure changes by +0.98 and −0.85 GPa, which is a bulk modulus of 45.7 GPa. Each 1% of volume changes a by 0.19% and c by 0.63%.", "The r²SCAN gap changes by +41 meV when squeezed and by −45 meV when stretched, so dE/d ln V is −2.15 eV and dE/dP is 46.9 meV per GPa.", "The least direct gap changes by +8 meV when squeezed and by −12 meV when stretched, so its dE/d ln V is −0.48 eV and its dE/dP is 10.6 meV per GPa.", "A slope of under 1 eV in the volume is within the method's error, so even its sign is unsure."]}, "run_times": {"this_property": ["r²SCAN relaxation in a fixed cell, 5 runs (9 atoms, 384 k-points): from 11 s (3 steps) to 24 s (5 steps) on 16 vCPUs (Intel Xeon), summing to 85 s.", "r²SCAN single point with band energies, 3 runs (9 atoms, 80 k-points, bands at 52 k-points): 11 to 14 s each on 4 vCPUs (Intel Xeon), summing to 39 s.", "Together these used 25 vCPU-minutes."]}}